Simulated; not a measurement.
{"formula": "Sr2HfMoO6", "space_group": "P2_1/c", "property": "electric field gradients and quadrupole couplings", "method": {"name": "r²SCAN+U (U = 2.7 eV on Mo)", "program": "dft", "known_error": "In our tests on 74 crystals, none a known magnet or with a U, 83 quadrupole couplings lay typically 10% from the measured ones, but small ones can be far off, and in four salts with nearly degenerate d orbitals Fe's Mössbauer splittings were mostly 1.6 to 3 times too large."}, "notes": ["The gradients are for atoms at rest. Vzz is the tensor's principal value of largest size. A coupling is the size of eQVzz/h, for the isotope's tabulated quadrupole moment Q (Stone, IAEA, INDC(NDS)-0833, 2021). A site's number counts its element's sites in the structure's order.", "Spin–orbit coupling is left out, which can move the gradients at and beside Hf. In our tests it moved some heavy elements' by next to nothing, and Bi's in Bi₂Se₃ by over half.", "The remaining notes are on the crystal's structure and ground state.", "The gap in r²SCAN+U may be too narrow, but a U on Mo or W can also open a gap in a crystal that is really a metal.", "r²SCAN+U can choose the wrong magnetic order, or give one to a crystal that really has none."], "caution": "Some of these results are doubtful; see the notes after them.", "structure": {"cell": {"a": 5.756, "b": 5.745, "c": 9.866, "beta": 125.54}, "sites": [["Sr", "4e", 0.2436, 0.0216, 0.7497], ["Hf", "2a", 0, 0, 0], ["Mo", "2d", 0.5, 0, 0.5], ["O", "4e", 0.186, 0.2262, 0.4643], ["O", "4e", 0.2468, 0.7295, 0.4672], ["O", "4e", 0.318, 0.0101, 0.2542]], "relaxed_in": "r²SCAN+U (U = 2.7 eV on Mo)", "starting_structure": "a calculated one from the Alexandria database"}, "values": {"sites": {"Sr": {"Vzz_1e21_V_per_m2": -3.63, "asymmetry": 0.68, "isotope": "87Sr", "quadrupole_coupling_size_MHz": 26.8, "highest_NQR_line_MHz": 4.3}, "Hf": {"Vzz_1e21_V_per_m2": -12.4, "asymmetry": 0.51, "isotope": "177Hf", "quadrupole_coupling_size_MHz": 1009, "highest_NQR_line_MHz": 210}, "Mo": {"Vzz_1e21_V_per_m2": -12.3, "asymmetry": 0.16, "isotope": "95Mo", "quadrupole_coupling_size_MHz": 6.52, "highest_NQR_line_MHz": 1.95}, "O1": {"Vzz_1e21_V_per_m2": 2.67, "asymmetry": 0.5, "Vzz_axis": "towards a neighbouring Mo", "isotope": "17O", "quadrupole_coupling_size_MHz": 1.65, "highest_NQR_line_MHz": 0.475}, "O2": {"Vzz_1e21_V_per_m2": -2.62, "asymmetry": 0.85, "Vzz_axis": "at 87° to its shortest bond (to Mo)", "isotope": "17O", "quadrupole_coupling_size_MHz": 1.62, "highest_NQR_line_MHz": 0.44}, "O3": {"Vzz_1e21_V_per_m2": -2.29, "asymmetry": 0.74, "Vzz_axis": "at 90° to its shortest bond (to Mo)", "isotope": "17O", "quadrupole_coupling_size_MHz": 1.41, "highest_NQR_line_MHz": 0.391}}}, "ground_state": {"method": "r²SCAN+U", "program": "dft", "energy_above_hull_meV_per_atom": 7, "magnetic_order": "antiferromagnetic"}, "notes_on_the_results": {"notes": ["By Löwdin's projections, O1's p orbital along the axis of Vzz holds 1.62 electrons, and the two across it 1.70 each on average; O2's p orbital along the axis of Vzz holds 1.71 electrons, and the two across it 1.64 each on average; O3's p orbital along the axis of Vzz holds 1.71 electrons, and the two across it 1.64 each on average. These counts move charge from anions to cations, so they compare only between sites with like neighbours, and to about 0.03 electron. In our tests an imbalance of under 0.2 electron followed the gradient poorly.", "The gradients are those of the magnetic state, whose order, uneven filling of the orbitals or slight distortion can give a site a gradient or an asymmetry that the structure's symmetry forbids. Where it makes a site's atoms differ, the largest is given. Vzz runs from −2.29 to −2.18 at O3. An NQR line leaves out the hyperfine field of that order, which would split it.", "Where the asymmetry is near 1, Vzz's sign and axis say little.", "The remaining notes are on the crystal's structure and ground state.", "The electrons with a U may settle in several states, and this is the lowest that a search found in this cell."]}, "run_times": {"this_property": ["r²SCAN+U single point with electric field gradients (40 atoms, 75 k-points, spin-polarised): 4.5 min on 16 vCPUs (Intel Xeon).", "r²SCAN+U single point (40 atoms, 75 k-points, spin-polarised): 1.7 min on 16 vCPUs (Intel Xeon).", "Together these used 99 vCPU-minutes."]}}